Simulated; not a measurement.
{"formula": "KZnSbSe3", "space_group": "P2_1/m", "property": "relaxed structure and formation energy", "method": {"name": "r²SCAN+rVV10", "program": "dft"}, "notes": ["A learned potential took the relaxation's first steps, and DFT finished it. No distortion of lower symmetry was looked for, except any that an order of spins or orbitals brings, so the crystal may be unstable against one.", "The values with spin–orbit coupling rest on a further run, with no atom moved. All the others leave it out.", "The hull is built from a list of measured and predicted phases of these elements, in the same method. Most of those were relaxed by a learned potential and then loosely by DFT, which in a few left the potential's cell as it was.", "A label such as Se1 counts that element's sites, in the structure's order.", "The formation energy is relative to bcc K, hcp Zn, rhombohedral Sb and trigonal Se.", "Our list of phases has no other structure of this formula, so none was compared.", "The gap in r²SCAN+rVV10 is typically 20 to 30% too narrow, by our tests."], "values": {"formation_energy_eV_per_atom": -0.785, "energy_above_hull_meV_per_atom": 34, "cohesive_energy_eV_per_atom": 3.04, "band_gap_eV": 1.68, "gap_is_direct": false, "least_direct_gap_eV": 1.82, "density_g_per_cm3": 4.41, "volume_Å3_per_atom": 29.07, "magnetic_order": "none", "formation_energy_with_spin_orbit_eV_per_atom": -0.78, "band_gap_with_spin_orbit_eV": 1.59, "least_direct_gap_with_spin_orbit_eV": 1.71, "dimensions_of_bonding": 3, "is_polar": false, "nearest_neighbours_Å": {"Zn–Se": 2.46, "Sb–Se": 2.6, "K–Se": 3.31}, "neighbours": {"K": "7 Se at 3.31 to 3.42 Å", "Zn": "4 Se (1 at 2.46, 2 at 2.49 and 1 at 2.53 Å) and 2 Zn at 3.04 Å [ZnSe₄ tetrahedron, angles 105 to 113°]", "Sb": "6 Se (5 at 2.60 to 2.95 and 1 at 3.37 Å)", "Se1": "1 Zn at 2.46 Å, 2 Sb at 2.84 Å and 3 K (1 at 3.35 and 2 at 3.42 Å)", "Se2": "3 Sb (1 at 2.60 and 2 at 2.95 Å) and 2 K at 3.31 Å", "Se3": "3 Zn (2 at 2.49 and 1 at 2.53 Å), 2 K at 3.36 Å and 1 Sb at 3.37 Å"}, "shortest_distances_of_other_pairs_Å": {"Zn–Sb": 3.64, "K–Zn": 3.8, "Sb–Sb": 3.98}, "lowest_mixture_of_other_formulas": [{"formula": "KSbSe2", "space_group": "P-1", "share_of_atoms": 0.667, "formation_energy_eV_per_atom": -0.814, "structure_is_from": "the Materials Project"}, {"formula": "ZnSe", "space_group": "F-43m", "share_of_atoms": 0.333, "formation_energy_eV_per_atom": -0.828, "structure_is_from": "the Materials Project"}], "energy_above_that_mixture_meV_per_atom": 34}, "structure": {"cell": {"a": 9.195, "b": 4.083, "c": 9.534, "beta": 102.94}, "sites": [["K", "2e", 0.1755, 0.25, 0.2266], ["Zn", "2e", 0.0878, 0.25, 0.6035], ["Sb", "2e", 0.6572, 0.25, 0.1356], ["Se", "2e", 0.1295, 0.25, 0.8675], ["Se", "2e", 0.5722, 0.25, 0.8559], ["Se", "2e", 0.8117, 0.25, 0.4909]], "relaxed_in": "r²SCAN+rVV10", "before_relaxation": {"source": "a calculated one from the Alexandria database", "space_group": "P2_1/m", "cell": {"a": 9.461, "b": 4.141, "c": 9.749, "beta": 103.74}, "sites": [["K", "2e", 0.1773, 0.25, 0.2245], ["Zn", "2e", 0.0879, 0.25, 0.6022], ["Sb", "2e", 0.6547, 0.25, 0.1373], ["Se", "2e", 0.1365, 0.25, 0.8646], ["Se", "2e", 0.5706, 0.25, 0.8593], ["Se", "2e", 0.8143, 0.25, 0.4917]]}}, "notes_on_the_results": {"notes": ["Through its 4 Se, Zn shares edges with 2 Zn and 2 Sb, and corners with 2 Zn (Zn–Se–Zn 110°) and 1 Sb. Through its 6 Se, Sb shares edges with 2 Zn and 4 Sb, and a corner with 1 Zn. That count leaves out K.", "No moments survive from a start with parallel spins.", "The band gap is indirect, from a point near k = (0, 0.17, 0.5) to the zone-boundary point k = (0.5, 0, −0.5). The least direct gap lies at the zone-boundary point k = (0.5, 0, 0). Here k is in the reciprocal axes of the conventional cell."], "on_the_method": {"known_error": "On compounds with a large volume per atom in our tests, it missed measured formation enthalpies by 0.06 eV per atom and volumes by 1.7% on average. Its competing phases and elements may have used any of our builds. Put on one zero, their energies agreed within 0.13 meV per atom in nine of ten, but about one magnetic run in fifty ended in another state."}}, "run_times": {"relaxation_and_ground_state": ["The learned potential PET-MAD, first guess at the structure, which DFT may not use (12 atoms): 13 s on 4 vCPUs (Intel Xeon).", "r²SCAN+rVV10 single point, 2 runs (12 atoms): 5 s (18 k-points) and 18 s (24 k-points, spin-polarised) on 4 vCPUs.", "r²SCAN+rVV10 single point (12 atoms, 120 k-points): 15 s on 16 vCPUs (Intel Xeon).", "r²SCAN+rVV10 relaxation (12 atoms, 24 k-points, 10 steps): 13 s on 16 vCPUs (Intel Xeon).", "r²SCAN+rVV10 single point with band energies, 2 runs (12 atoms, 24 k-points): 7 s (bands at 86 k-points) and 7 s (bands at 70 k-points) on 16 vCPUs (AMD EPYC).", "r²SCAN+rVV10 single point with band energies (12 atoms, 24 k-points, bands at 11 k-points): 7 s on 4 vCPUs (AMD EPYC).", "r²SCAN+rVV10+SOC single point with band energies (12 atoms, 18 k-points, bands at 13 k-points): 16 s on 16 vCPUs (Intel Xeon).", "Together these used 18 vCPU-minutes."]}}